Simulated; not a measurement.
{"property": "migration barrier of a dopant or an impurity", "host": "LiTaO3", "host_structure": "rhombohedral", "guest": "Si", "defect": "interstitial Si", "charge": 2, "unpaired_electrons": 0, "choice_of_charge": "A rough first look in r²SCAN tried the charges +4, +2 and 0, and set aside 0, for which it had no lowest form that held its carriers. This one was taken as the lowest of the rest over part of the gap. It needn't be the stable one at a given Fermi level.", "definition": "The highest point of the lowest path that was found on which the guest can travel without end in at least one direction, counted from the defect's lowest form (a form is a relaxed local minimum), at a fixed charge and spin. As for diffusion in equilibrium, the path needn't pass through that form, though a guest that starts there has to get out of it first. The guest may take a host atom's site while that atom stays beside it (within 3.3 Å for the lowest form, unless the path has a lower one, and about 4.7 Å on the way, or 0.3 Å more in the larger cell). It leaves out the energy to form the defect, and any trapping at others.", "method": "Plane-wave PAW DFT in our DFT code, on the host's r²SCAN lattice, with the supercell fixed and all atoms free. Forms were relaxed from many starts and joined by climbing-image elastic bands, in r²SCAN at 420 eV, in 80 sites with one mean-value k-point. The search then went on from its low forms and hops in 250 sites with the Γ point. In all it took 249 relaxations and 286 bands in r²SCAN. r²SCAN's barrier is from single points on the deciding structures, at 520 eV with one mean-value k-point. HSE06's adds to each of those the change from r²SCAN to HSE06 in the 80-site cell, where both relaxed the forms and the bands. HSE06 had no search of its own. The barrier has no spin polarisation. Single points at 420 eV, with the searches' k-points, then tested the lowest form and the highest saddle against r²SCAN's triplet and, if that lay under 2.5 eV above, against a start with opposite spins. Warnings about magnetism can come from those. A charged cell has a uniform background, and no correction, which would nearly cancel in a barrier. There is no zero-point, thermal, spin–orbit or added dispersion term.", "known_errors": "Against measured barriers of interstitials, r²SCAN missed 13 in covalent semiconductors, mostly silicon, by 0.11 eV on average (at worst 0.75 too low); 5 of H, Li and He in TiO₂, SnO₂ and In₂O₃ by 0.42 eV on average (at worst 1.15 too low); and 10 loosely measured ones, most in nitrides, by 0.43 eV on average (at worst 1.15 too low). HSE06 did about as well. None was of a halogen or in HfO₂, ZrO₂ or Al₂O₃, and a measured barrier can include trapping or be along a harder direction. The search can miss a lower form or path. A second one, with other random starts and twice the effort, moved 3 of 97 barriers by over 0.1 eV. VASP, on the same structures, came within 0.02 eV of 18 r²SCAN barriers of closed-shell defects in hosts with a gap, on average, and 0.11 at worst.", "migration_barrier_eV": {"r2SCAN": 2.81, "HSE06": 3.02}, "r2SCAN_barrier_is_for_travel": "in all three dimensions", "directions": {"about": "These are r²SCAN's as relaxed, and those by extent count from form A. Directions and planes are in the conventional cell, and stand for their equivalents, which together may span more dimensions than one path does. All but the lowest had a lighter search, and so are upper bounds.", "r2SCAN_barriers_by_extent_of_travel_eV": {"in all three dimensions": 2.81}}, "path": {"about": "Structures and energies here are r²SCAN's as relaxed, before the final single points, and energies count from form A. A letter stands for all of a form's copies by symmetry, and a hop may be taken either way. Up to five of the lowest forms are listed, with those on the path. Other atoms than those named may lie well off their sites.", "forms": {"A": {"r2SCAN_energy_eV": 0.0, "is": "Si 0.9 Å from a site of Ta, with a displaced Ta atom 2.5 Å from it. Nearest to the guest are 3 O at 1.65 Å."}, "B": {"r2SCAN_energy_eV": 0.25, "is": "Si 0.5 Å from a site of Ta, with a displaced Ta atom 2.5 Å from it. Nearest to the guest are 3 O at 1.66 Å."}, "C": {"r2SCAN_energy_eV": 0.98, "is": "Si between the sites, with a displaced Li atom 3.4 Å from it. Nearest to the guest are 3 O at 1.70 Å."}, "D": {"r2SCAN_energy_eV": 1.16, "is": "Si on a site of Li, with a displaced Li atom 3.0 Å from it. Nearest to the guest are 6 O at 1.77 to 1.89 Å."}, "E": {"r2SCAN_energy_eV": 1.34, "is": "Si between the sites. Nearest to the guest are 6 O at 1.80 to 1.81 Å."}, "F": {"r2SCAN_energy_eV": 1.38, "is": "Si 0.4 Å from a site of Li, with a displaced Li atom 2.2 Å from it. Nearest to the guest are 6 O at 1.80 to 1.82 Å and 1 Li at 2.23 Å."}, "G": {"r2SCAN_energy_eV": 1.59, "is": "Si between the sites. Nearest to the guest are 3 O at 1.71 Å."}, "H": {"r2SCAN_energy_eV": 1.82, "is": "Si between the sites. Nearest to the guest are 3 O at 1.66 to 1.71 Å."}, "I": {"r2SCAN_energy_eV": 2.26, "is": "Si between the sites, with a displaced Li atom 3.7 Å from it. Nearest to the guest are 3 O at 1.71 to 1.76 Å."}, "J": {"r2SCAN_energy_eV": 2.29, "is": "Si between the sites. Nearest to the guest are 4 O at 1.63 to 1.65 Å."}, "K": {"r2SCAN_energy_eV": 2.45, "is": "Si between the sites, with a displaced Li atom 2.4 Å from it. Nearest to the guest are 4 O at 1.69 to 1.77 Å."}, "L": {"r2SCAN_energy_eV": 2.47, "is": "Si between the sites. Nearest to the guest are 4 O at 1.69 to 1.77 Å."}, "M": {"r2SCAN_energy_eV": 2.58, "is": "Si between the sites, with a displaced Li atom 2.3 Å from it. Nearest to the guest are 3 O at 1.76 to 1.84 Å."}}, "hops": [{"hop": 1, "between": ["D", "C"], "largest_moves": "Si by 1.5 Å", "r2SCAN_energies_along_it_eV": [1.16, 1.7, 2.52, 1.84, 0.98]}, {"hop": 2, "between": ["C", "I"], "largest_moves": "O by 0.7 Å and O by 0.6 Å", "r2SCAN_energies_along_it_eV": [0.98, 1.72, 2.0, 2.29, 2.26]}, {"hop": 3, "between": ["I", "M"], "largest_moves": "Li by 1.9 Å", "r2SCAN_energies_along_it_eV": [2.26, 2.53, 2.8, 2.68, 2.58]}, {"hop": 4, "between": ["H", "M"], "largest_moves": "Li by 1.0 Å and Si by 0.5 Å", "r2SCAN_energies_along_it_eV": [1.82, 1.97, 2.27, 2.63, 2.58]}, {"hop": 5, "between": ["G", "H"], "largest_moves": "Si by 0.6 Å", "r2SCAN_energies_along_it_eV": [1.59, 1.72, 1.88, 1.87, 1.82]}, {"hop": 6, "between": ["E", "G"], "largest_moves": "Li by 0.7 Å", "r2SCAN_energies_along_it_eV": [1.34, 1.49, 2.05, 1.8, 1.59]}, {"hop": 7, "between": ["L", "E"], "largest_moves": "Li by 1.1 Å and Si by 1.0 Å", "r2SCAN_energies_along_it_eV": [2.47, 2.48, 2.7, 2.15, 1.6, 1.34]}, {"hop": 8, "between": ["J", "L"], "largest_moves": "Li by 1.5 Å and Si by 1.3 Å", "r2SCAN_energies_along_it_eV": [2.29, 2.3, 2.31, 2.63, 2.75, 2.81, 2.47], "is_the_highest": true, "its_moments_or_occupations_change_on_the_way": true}, {"hop": 9, "between": ["K", "J"], "largest_moves": "Li by 1.0 Å and Si by 1.0 Å", "r2SCAN_energies_along_it_eV": [2.45, 2.79, 2.38, 2.32, 2.32, 2.29]}, {"hop": 10, "between": ["F", "K"], "largest_moves": "Si by 1.0 Å", "r2SCAN_energies_along_it_eV": [1.38, 1.93, 2.77, 2.54, 2.45]}], "a_sequence_of_hops_that_repeats": [1, 2, 3, 4, 5, 6, 7, 8, 9, 10, 10, 9, 8, 7, 6, 5, 4, 3, 2, 1], "at_the_highest_saddle": "Nearest to the guest are 3 O at 1.63 to 1.70 Å.", "r2SCAN_top_of_the_lowest_path_found_that_passes_through_A_as_relaxed_eV": 2.99}, "r2SCAN_as_relaxed_by_sites_in_the_supercell_eV": {"80": 2.74, "250": 2.81, "80, for the larger cell's form and saddle": 2.71}, "structures": {"about": "The cells are the host's r²SCAN ones. The atoms are those within 4.5 Å of the guest, in Å from it, as r²SCAN relaxed them. The saddle needn't lie beside the lowest form.", "space_group": "R3c (161)", "conventional_cell_ang": [[5.137, 0.0, 0.0], [-2.568, 4.449, 0.0], [0.0, 0.0, 13.802]], "supercell_ang": [[0.0, 0.0, -13.802], [0.0, 14.829, 4.601], [12.842, 7.414, -4.601]], "lowest_form": ["Si 0.00 0.00 0.00", "O -0.67 1.38 0.61", "O 1.53 -0.11 0.61", "O -0.86 -1.27 0.61", "Ta 0.00 0.00 -2.48", "O 1.03 1.53 -1.97", "O -1.84 0.12 -1.97", "O 0.81 -1.66 -1.97", "Li 0.00 0.00 2.87", "Li -2.53 1.48 -0.21", "Li 2.55 1.45 -0.21", "Li -0.02 -2.93 -0.21", "Ta 0.03 3.01 1.48", "Ta -2.62 -1.48 1.48", "Ta 2.59 -1.53 1.48", "O 0.94 1.72 2.83", "O -1.96 -0.05 2.83", "O 1.02 -1.67 2.83", "O -3.55 -0.15 0.46", "O 1.64 3.15 0.46", "O 1.91 -3.00 0.46", "Li -0.07 3.08 -2.43", "Li 2.70 -1.48 -2.43", "Li -2.63 -1.60 -2.43", "O -1.96 2.89 -1.83", "O 3.48 0.26 -1.83", "O -1.52 -3.14 -1.83", "O -1.58 2.82 2.78", "O 3.23 -0.04 2.78", "O -1.65 -2.77 2.78", "O -0.85 1.53 -3.98", "O 1.75 -0.03 -3.98", "O -0.90 -1.50 -3.98", "O -1.00 4.24 0.46", "O -3.17 -2.99 0.46", "O 4.17 -1.25 0.46", "Ta -2.69 1.51 -3.20", "Ta 2.65 1.58 -3.20", "Ta 0.04 -3.08 -3.20"], "highest_saddle": ["Si 0.00 0.00 0.00", "O 0.73 0.06 -1.46", "O -1.14 -0.09 1.26", "O 1.04 1.04 0.85", "Ta -0.36 -2.39 -0.15", "O -1.93 1.09 -1.04", "Li 2.48 -0.49 0.59", "Li -0.30 1.45 -2.13", "O 1.25 -2.08 1.11", "O -1.82 -1.71 -1.18", "Ta -0.39 1.37 2.40", "Li -2.91 -0.28 0.56", "O -1.24 2.63 1.23", "O 0.70 2.92 -1.20", "Li -0.27 -1.79 2.87", "Ta 2.35 -0.20 -2.58", "O 0.66 -0.04 3.43", "O 3.06 1.23 -1.22", "Ta 2.36 2.71 -0.28", "O -1.18 -3.19 1.37", "O -1.13 -0.03 -3.49", "O 0.64 -3.35 -1.38", "Ta -2.73 -0.31 -2.49", "O 3.22 -1.46 -1.13", "Ta -2.76 2.69 -0.19", "O 1.45 1.09 -3.68", "O -3.72 1.44 1.15", "O -1.87 1.14 3.56", "Li -0.21 4.18 0.48", "O 1.74 -1.77 -3.48", "O -3.80 -1.94 1.17", "O 0.51 2.70 3.47", "Li 2.47 -3.18 -1.86", "O -4.27 -0.44 -1.11", "Li -0.21 -1.77 -4.07", "O 4.29 -0.37 1.18", "O -2.19 -1.80 3.48", "O -0.83 2.67 -3.51"]}, "warnings_in_any_run_including_those_set_aside": {"cutoff_below_recommended": "The cutoff of 420 eV is below the recommended 500 eV.", "changed_orbitals": "An atom's p, d or f electrons moved to other orbitals or atoms between two SCF runs.", "neb_electronic_states": "The barrier may be based on energies from two different electronic states.", "neb_end_point": "The first end point has a residual force of 0.14 eV/Å, so the barrier from this end point is underestimated.", "barrier_in_doubt": "The path is highest at an end point, so it has no barrier, to the accuracy of force_tolerance.", "gap_may_close": "The band gap may be spurious or overestimated because this calculation uses exact exchange with too few k-points.", "lost_moment": "An atom or the cell lost its initial magnetic moment."}, "run_times": ["a first look at one charge, with several r²SCAN relaxations side by side, in our DFT code (81 atoms): 210 s on 16 vCPUs (AMD EPYC).", "a stretch of the search, which is many r²SCAN relaxations and elastic bands, in our DFT code, 7 runs (81 to 251 atoms): 4,592 to 7,027 s each on 16 vCPUs (AMD EPYC).", "r²SCAN single point, in our DFT code, 2 runs (81 atoms): 16 to 17 s each on 16 vCPUs (AMD EPYC).", "r²SCAN single point, at the higher cutoff and on the finer mesh, in our DFT code, 8 runs (251 atoms): 50 to 61 s each on 16 vCPUs (AMD EPYC).", "relaxations in r²SCAN and then in HSE06, in our DFT code (81 atoms): 61 s on 16 vCPUs (AMD EPYC).", "elastic bands in r²SCAN and then in HSE06, with their ends' relaxations, in our DFT code, 7 runs (81 atoms): 358 to 712 s each on 16 vCPUs (AMD EPYC).", "HSE06 single point, in our DFT code (81 atoms): 40 s on 16 vCPUs (AMD EPYC).", "r²SCAN single points that test a closed shell against spin-polarised states, in our DFT code (251 atoms): 296 s on 16 vCPUs (AMD EPYC).", "r²SCAN and HSE06 single points that test a closed shell against spin-polarised states, in our DFT code, 2 runs (81 atoms): 251 to 279 s each on 16 vCPUs (AMD EPYC)."]}